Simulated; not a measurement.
{"formula": "La2PS", "space_group": "P4/mmm", "property": "orbital make-up of the electronic states", "method": {"name": "r²SCAN+rVV10, with Löwdin's projections of the states", "program": "our DFT code", "known_error": "In our tests on 61 crystals, our DFT code and VASP agreed within 0.05 eV on a centre and 1 point on a share nine times in ten, but another choice of orbitals often changes a share by 10 to 60% of itself, and typically moves a centre by 0.1 eV, or by 0.3 for an early metal's d and 0.7 for a metal's p."}, "notes": ["Our DFT code projects the states on free atoms' orbitals, made orthogonal by Löwdin's method, and our own script averages over energy, so counts and shares are approximate.", "A shell's centre is the mean energy of the middle 80% of its filled states, over all its element's atoms, and its marks are the means around their 10% and 90% points. Its count includes its share of the bonds, so a formally empty shell has one too.", "Energies are from the Fermi level, and states are counted down to −12 eV, or −17 for La 5d, P 3p and S 3p. A shell may have gaps between its marks, so its centre is a mean and needn't be a level. Weight in a distant band can pull a mark far out, and the centre too.", "Densities of states are of both spins, and are converged to about 5%, except beside narrow peaks and in dips. Those at the Fermi level are averaged over about 0.1 eV, so beside a steep edge they take in its tail.", "The rest of the states lies in shells that aren't named, such as most elements' outer s, or in no orbital, as between the atoms. Most metals' empty p shells aren't projected on, so their neighbours' counts and shares take in part of that weight.", "The d shell of La is wide enough to take in part of the neighbours' states, so its weight in the filled states and at the Fermi level can be too high.", "The f shell of La is empty in the free atom, so its count is mixed in from other states, and its weight in the filled states and at the Fermi level depends much on the projection."], "structure": {"cell": {"a": 4.214, "c": 5.945}, "sites": [["La", "1a", 0, 0, 0], ["La", "1d", 0.5, 0.5, 0.5], ["P", "1b", 0, 0, 0.5], ["S", "1c", 0.5, 0.5, 0]], "relaxed_in": "r²SCAN+rVV10", "starting_structure": "a calculated one from the Alexandria database"}, "values": {"filled_shells": {"La 5d": {"electrons_per_atom": 2.0, "centre_eV": null, "lower_mark_eV": null, "upper_mark_eV": -0.5}, "La 4f": {"electrons_per_atom": 0.2, "centre_eV": -2.4, "lower_mark_eV": -5.0, "upper_mark_eV": -0.2}, "P 3p": {"electrons_per_atom": 3.8, "centre_eV": -2.6, "lower_mark_eV": -3.4, "upper_mark_eV": -1.8}, "S 3p": {"electrons_per_atom": 4.5, "centre_eV": -4.41, "lower_mark_eV": -5.1, "upper_mark_eV": -3.8}}, "states_at_the_fermi_level_per_eV_per_atom": 0.34, "mean_states_per_eV_per_atom_in_ranges_from_the_fermi_level": {"−1.5 to 0 eV": 0.17, "−0.3 to 0 eV": 0.33, "0 to 0.3 eV": 0.4, "0 to 1.5 eV": 0.68}, "shares_at_the_fermi_level_percent": {"La 5d": 72, "La 4f": 14, "P 3p": 6, "S 3p": 3, "the rest": 5}, "states_at_the_fermi_level_per_eV_per_atom_of_its_element": {"La 5d": 0.5, "La 4f": 0.094, "P 3p": 0.082, "S 3p": 0.043}}, "ground_state": {"method": "r²SCAN+rVV10", "program": "our DFT code", "energy_above_hull_meV_per_atom": 1, "magnetic_order": "none"}, "notes_on_the_results": {"notes": ["Part of La 5d lies far down, among the s bands, which pull its lower mark down to −9.0 eV, and can pull its centre too, which comes out at −3.29 eV, so neither is given as a value.", "Within 1.5 eV of the Fermi level the density of states, per eV and atom and averaged over about 0.1 eV, is highest (1.29) at the upper end of that range. Within 1.5 eV of the Fermi level it is lowest (0.030) at −1.30 eV."]}, "run_times": {"this_property": ["Our DFT code, r²SCAN+rVV10 single point with density of states (4 atoms, 486 k-points, 2,816-point k-mesh for the density of states): 19 s on 4 vCPUs (AMD EPYC)."]}}